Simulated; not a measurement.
{"formula": "BaAgP", "space_group": "P-6m2", "property": "spin–orbit splittings at the band edges", "method": {"name": "r²SCAN with spin–orbit coupling", "program": "dft", "known_error": "In our tests on 11 semiconductors with no atom heavier than tellurium, r²SCAN's split-off energies were typically 5% under the measured ones (in Carrier and Wei, arXiv:cond-mat/0403409), while its gaps are usually too narrow, and its spin splittings have had only one test against measurement (Sakano et al., arXiv:1205.3005)."}, "notes": ["The bands, and so the gap, were made self-consistent with spin–orbit coupling, with no atom moved.", "Coordinates of k are in the reciprocal axes of the conventional cell."], "caution": "The crystal's structure or ground state is in some doubt; see the notes after the results.", "values": {"r²SCAN_gap_without_the_coupling_eV": 0.35, "r²SCAN_gap_with_the_coupling_eV": 0.32, "valence_top_at": "A", "conduction_bottom_at": "near k = (0.34, 0.07, 0.5)", "valence_spin_splitting_meV": 0, "valence_spin_splitting_coefficient_α_eV_Å": "under 0.05", "conduction_spin_splitting_meV": 36}, "structure": {"cell": {"a": 4.443, "c": 4.52}, "sites": [["Ba", "1a", 0, 0, 0], ["Ag", "1d", "1/3", "2/3", 0.5], ["P", "1f", "2/3", "1/3", 0.5]], "relaxed_in": "r²SCAN+rVV10", "starting_structure": "a calculated one from the Alexandria database"}, "ground_state": {"method": "r²SCAN+rVV10", "program": "dft", "energy_above_hull_meV_per_atom": 21, "magnetic_order": "none"}, "notes_on_the_results": {"notes": ["Without the coupling, neither edge is a threefold level that lies clear of the other bands, so no split-off energy is given.", "Spins at the valence edge: the band's two branches lie within 1 meV of each other. Near A they have no splitting that is linear in k, or one with a coefficient under 0.05 eV Å.", "Spins at the conduction edge: the band's two branches lie 36 meV apart, with their spins along [0 0 1]. The edge is a valley away from the k-points at which time reversal makes them meet, so it has no linear coefficient. Of such points the band comes nearest to the edge at L, 47 meV higher, near which its branches part by 2αk, with α of 0.23 eV Å along [0 1 0], 0.11 along [0 0 1], and next to nothing at right angles to both.", "The remaining notes are on the crystal's structure and ground state.", "The crystal lies 21 meV per atom above another structure of this formula, a measured one (COD 7209317) in space group P6_3/mmc.", "In r²SCAN+rVV10, a gap as narrow as this crystal's is often half the real one, or less."]}, "run_times": {"this_property": ["r²SCAN single point, 2 runs (3 atoms): 4 s (5×5×5 k-mesh) and 7 s (648 k-points) on 4 vCPUs (AMD EPYC).", "r²SCAN single point with band energies, 3 runs (3 atoms, 7×7×7 k-mesh): from 5 s (bands at 16 k-points) to 7 s (bands at 134 k-points) on 4 vCPUs (AMD EPYC), summing to 17 s.", "r²SCAN+SOC single point with band energies (3 atoms, 6×6×6 k-mesh, with a search for the band edges over many further k-points): 19 s on 4 vCPUs (AMD EPYC).", "Together these used 3.1 vCPU-minutes."]}}